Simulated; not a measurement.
{"formula": "Y4Co3Ni", "space_group": "Pmm2", "property": "plasma frequency and Fermi velocity", "method": {"name": "r²SCAN", "program": "The DFT code and BoltzTraP2 26.3.1", "known_error": "In our tests on 28 metals, its plasma frequencies missed the measured ones by 13% in the median and were mostly too high, most of all in the magnets Fe and FeSn, at 1.7 and 2.6 times the measured."}, "notes": ["BoltzTraP2 interpolated the bands from 1250 irreducible k-points. The sums over the Fermi surface are at 300 K, without spin–orbit coupling. The plasma frequency is Drude's, unscreened. All electrons are taken to have one mean free path λ, which isn't calculated. Correlations that make electrons heavier are left out.", "These are the figures of the magnetic order that is given, and can change much with that order.", "The remaining notes are on the crystal's structure and ground state.", "r²SCAN puts the magnetic metals Cr, Fe and Co too low in energy beside many of their compounds, so one that has been made can seem unstable, most of all where that element is among its competing phases.", "r²SCAN can give a metal moments that are too large, or that the real one lacks, and can choose the wrong order."], "caution": "The crystal's structure or ground state is in some doubt; see the notes after the results.", "structure": {"cell": {"a": 3.862, "b": 4.035, "c": 10.63}, "sites": [["Y", "1a", 0, 0, 0], ["Y", "1b", 0, 0.5, 0.4969], ["Y", "1c", 0.5, 0, 0.2833], ["Y", "1d", 0.5, 0.5, 0.7828], ["Co", "1a", 0, 0, 0.6956], ["Co", "1b", 0, 0.5, 0.2022], ["Co", "1c", 0.5, 0, 0.5891], ["Ni", "1d", 0.5, 0.5, 0.0745]], "relaxed_in": "r²SCAN", "starting_structure": "a calculated one from the Alexandria database"}, "values": {"plasma_frequency_eV": 1.2, "rms_fermi_velocity_1e5_m_per_s": 1.62, "resistivity_times_mean_free_path_1e-16_ohm_m2": 61.1, "lowest_plasma_frequency_eV": 1.08, "highest_plasma_frequency_eV": 1.35, "resistivity_times_mean_free_path_along_best_axis_1e-16_ohm_m2": 52.0, "resistivity_times_mean_free_path_along_worst_axis_1e-16_ohm_m2": 69.9}, "ground_state": {"method": "r²SCAN", "program": "dft", "energy_above_hull_meV_per_atom": 39, "magnetic_order": "antiferromagnetic"}, "notes_on_the_results": {"notes": ["The plasma frequency is 1.35 eV along a, 1.15 along c and 1.08 along b, with a root mean square of 1.20. On their own k-mesh, these sums have 0.44 states per eV and atom at the Fermi level.", "The resistivity times λ is 52.0 × 10⁻¹⁶ Ω m² along a, 64.3 along c and 69.9 along b, with a harmonic mean of 61.1.", "The remaining notes are on the crystal's structure and ground state.", "In its magnetic order, a distortion shifts atoms by up to 0.02 Å, which is averaged out in the structure that is given."]}, "run_times": {"this_property": ["r²SCAN single point with band energies, 11 runs (16 atoms, 300 k-points, spin-polarised): from 69 s (bands at 65 k-points) to 3.1 min (bands at 320 k-points) on 16 vCPUs (AMD EPYC), summing to 24 min.", "BoltzTraP2, band interpolation and Boltzmann transport, 4 runs (16 atoms, 18 bands): from 4 s (65 irreducible k-points) to 9 s (1,250 irreducible k-points) on 4 vCPUs (AMD EPYC), summing to 21 s.", "Together these used 6.5 vCPU-hours."]}}